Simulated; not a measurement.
{"formula": "BaCaGe2", "space_group": "Pnma", "property": "relaxed structure and formation energy", "method": {"name": "r²SCAN", "program": "dft", "known_error": "On alloys and other crystals with few anions or none in our tests, it missed measured formation enthalpies by 0.05 eV per atom and volumes by 1.5% on average. Its competing phases and elements may have used any of our builds. Put on one zero, their energies agreed within 0.13 meV per atom in nine of ten, but about one magnetic run in fifty ended in another state."}, "notes": ["A learned potential took the relaxation's first steps, and DFT finished it. No distortion of lower symmetry was looked for, except any that an order of spins or orbitals brings, so the crystal may be unstable against one.", "The hull is built from a list of measured and predicted phases of these elements, in the same method. Most of those were relaxed by a learned potential and then loosely by DFT, which in a few left the potential's cell as it was.", "The states at the Fermi level are averaged over about 0.1 eV.", "A label such as Ge1 counts that element's sites, in the structure's order.", "The formation energy is relative to bcc Ba, fcc Ca and diamond Ge.", "Our list of phases has no other structure of this formula, so none was compared."], "values": {"formation_energy_eV_per_atom": -0.691, "energy_above_hull_meV_per_atom": 46, "cohesive_energy_eV_per_atom": 3.66, "band_gap_eV": 0.0, "states_at_fermi_level_per_eV_per_atom": 0.24, "unenhanced_sommerfeld_coefficient_mJ_per_K2_per_mol_of_atoms": 0.56, "density_g_per_cm3": 4.59, "volume_Å3_per_atom": 29.19, "magnetic_order": "none", "dimensions_of_bonding": 3, "is_polar": false, "nearest_neighbours_Å": {"Ge–Ge": 2.6, "Ca–Ge": 2.95, "Ba–Ge": 3.52}, "neighbours": {"Ba": "9 Ge at 3.52 to 3.79 Å, 4 Ca (2 at 3.87 and 2 at 4.03 Å) and 4 Ba (2 at 4.19 and 2 at 4.32 Å)", "Ca": "5 Ge (1 at 2.95, 3 at 3.04 and 1 at 3.06 Å), 2 Ca at 3.62 Å and 4 Ba (2 at 3.87 and 2 at 4.03 Å)", "Ge1": "2 Ge at 2.60 Å (107° apart), 2 Ca at 2.95 and 3.04 Å and 5 Ba (2 at 3.52, 2 at 3.66 and 1 at 3.74 Å)", "Ge2": "2 Ge at 2.60 Å (107° apart), 3 Ca (2 at 3.04 and 1 at 3.06 Å) and 4 Ba (2 at 3.52, 1 at 3.68 and 1 at 3.79 Å)"}, "lowest_mixture_of_other_formulas": [{"formula": "BaGe", "space_group": "Cmcm", "share_of_atoms": 0.5, "formation_energy_eV_per_atom": -0.719, "structure_is_from": "the Materials Project"}, {"formula": "CaGe", "space_group": "Cmcm", "share_of_atoms": 0.5, "formation_energy_eV_per_atom": -0.757, "structure_is_from": "the Materials Project"}], "energy_above_that_mixture_meV_per_atom": 46}, "structure": {"cell": {"a": 9.179, "b": 4.185, "c": 12.158}, "sites": [["Ba", "4c", 0.1173, 0.25, 0.1277], ["Ca", "4c", 0.0072, 0.25, 0.6211], ["Ge", "4c", 0.1837, 0.25, 0.8242], ["Ge", "4c", 0.2229, 0.25, 0.4289]], "relaxed_in": "r²SCAN", "before_relaxation": {"source": "a calculated one from the Alexandria database", "space_group": "Pnma", "cell": {"a": 9.226, "b": 4.225, "c": 12.224}, "sites": [["Ba", "4c", 0.118, 0.25, 0.1282], ["Ca", "4c", 0.006, 0.25, 0.6201], ["Ge", "4c", 0.1814, 0.25, 0.8237], ["Ge", "4c", 0.2251, 0.25, 0.4294]]}}, "notes_on_the_results": {"notes": ["No moments survive from a start with parallel spins.", "It has no gap, as the valence and conduction bands overlap, by at least 0.36 eV."]}, "run_times": {"relaxation_and_ground_state": ["The learned potential PET-MAD, first guess at the structure, which DFT may not use (16 atoms): 11 s on 4 vCPUs (Intel Xeon).", "r²SCAN single point, 2 runs (16 atoms): 14 s (72 k-points, light settings) and 34 s (20 k-points, spin-polarised) on 4 vCPUs.", "r²SCAN single point, 2 runs (16 atoms): 9 s (192 k-points) and 29 s (72 k-points, spin-polarised, light settings) on 16 vCPUs.", "r²SCAN relaxation (16 atoms, 84 k-points, 6 steps): 15 s on 16 vCPUs (AMD EPYC).", "r²SCAN single point with band energies, 3 runs (16 atoms, 120 k-points): from 10 s (bands at 15 k-points) to 46 s (bands at 117 k-points) on 16 vCPUs, summing to 69 s.", "Together these used 36 vCPU-minutes."]}}